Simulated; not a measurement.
{"formula": "BaRhRuO6", "space_group": "P312", "property": "band gap and magnetic moments under pressure", "method": {"name": "r²SCAN, from cells of slightly less and more volume with the shape and atoms relaxed, at 0 K", "program": "dft", "known_error": "In our tests of r²SCAN on nine mostly stiff crystals without moments, the gap's dE/d ln V was on average 1.0 eV from the measured one and its dE/dP 7 meV per GPa, though a soft crystal's error per GPa can be many times that, and those tests say nothing of a magnet's slopes."}, "notes": ["The remaining notes are on the crystal's structure and ground state.", "The ground state leaves out spin–orbit coupling, which is strong on Rh and Ru, and can change or remove the moments, and with them the order and any gap.", "r²SCAN can choose the wrong magnetic order, or give one to a crystal that really has none."], "caution": "Some of these results are doubtful; see the notes after them.", "values": {"gap_slope_with_pressure_meV_per_GPa": -9.8, "gap_slope_with_log_volume_eV": 0.84, "least_direct_gap_slope_with_log_volume_eV": 0.61, "log_moment_slope_with_log_volume": 0.64, "hydrostatic_bulk_modulus_GPa": 85.7}, "structure": {"cell": {"a": 5.246, "c": 5.595}, "sites": [["Ba", "1a", 0, 0, 0], ["Rh", "1d", "1/3", "2/3", 0.5], ["Ru", "1f", "2/3", "1/3", 0.5], ["O", "6l", 0.3936, 0.0052, 0.3091]], "relaxed_in": "r²SCAN", "starting_structure": "a calculated one from the Alexandria database"}, "ground_state": {"method": "r²SCAN", "program": "dft", "energy_above_hull_meV_per_atom": 21, "band_gap_eV": 0.09, "magnetic_order": "antiferromagnetic"}, "notes_on_the_results": {"notes": ["With 1% less and more volume (steps of 0.01 in ln V), and the shape and atoms relaxed, in the same magnetic order, the pressure changes by +0.87 and −0.84 GPa, which is a bulk modulus of 85.7 GPa. Each 1% of volume changes a by 0.15% and c by 0.71%.", "The r²SCAN gap changes by −9 meV when squeezed and by +8 meV when stretched, so dE/d ln V is 0.84 eV and dE/dP is −9.8 meV per GPa.", "The least direct gap changes by −6 meV when squeezed and by +6 meV when stretched, so its dE/d ln V is 0.61 eV and its dE/dP is −7.1 meV per GPa.", "The integral of the spin density's size, which is 0.29 μB per atom, changes by −0.65% when squeezed and by +0.64% when stretched, so d ln m/d ln V is 0.64.", "A slope of under 1 eV in the volume is within the method's error, so even its sign is unsure.", "The remaining notes are on the crystal's structure and ground state.", "Without a U, the gap in r²SCAN of a compound with moments on an open d shell can be several times too narrow."]}, "run_times": {"this_property": ["r²SCAN relaxation in a fixed cell, 5 runs (18 atoms, 196 k-points, spin-polarised): from 21 s (1 step) to 38 s (4 steps) on 16 vCPUs (AMD EPYC), summing to 2.4 min.", "r²SCAN single point with band energies, 3 runs (18 atoms, 196 k-points, bands at 71 k-points, spin-polarised): 29 to 36 s each on 16 vCPUs (AMD EPYC), summing to 98 s.", "Together these used 65 vCPU-minutes."]}}